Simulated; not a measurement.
{"material": "amorphous Al₅₈Hf₂₅Si₁₇ oxynitride with 19% N", "family": "amorphous high-κ oxides", "design": {"base": "Al", "second": "Hf", "second_percent": 25, "third": "Si", "third_percent": 17, "fourth": null, "fourth_percent": 0, "nitrogen": 19}, "nominal_atomic_percent": {"Al": 22.64, "Hf": 9.76, "N": 11.58, "O": 49.38, "Si": 6.64}, "method": "The learned potential PET-MAD-S 1.6 cooled 6 melts of about 100 atoms (starting temperature 3700 to 4300 K) at 82 to 94 K/ps, with its pressure corrected to DFT's, to 45% of their starting temperature, and then to 300 K in a few ps. r²SCAN+rVV10 then relaxed each glass's atoms and volume at 0 K. Springs kept the hot anions from pairing. So fast a quench leaves more disorder than a real glass has, and the composition may really crystallise or unmix. VASP then calculated the cells in r²SCAN+rVV10 at one k-point, without spin. A cell counts as relaxed if no force is over 0.15 eV/Å. A learned potential proposes how the ions follow a strain or a field, and directions in which it slides are pinned. That can leave one cell's modulus a fifth too high. The moduli are Voigt's averages, an upper bound. Neighbours are counted within 1.32 times the cation's usual distance to its three nearest anions, and their means are over the cations. The mean bond length averages each kind of bond's median. The formation energy is from the elements' crystals and molecules, whose runs had their own cutoff and k-meshes, with no correction. The electrons' responses are plain r²SCAN's. The spectrum is of independent electrons on a finer mesh, with the empty bands raised by HSE06's shift. Tauc's line is fitted where α is 30,000 to 200,000 per cm, and no gap is given where it ends well below the cells' lowest transitions. The index is at 633 nm, from ε∞ in a finite field, with that spectrum's dispersion.", "check_against_measurements": {"summary": "Against measurements on dense films and bulk glasses of oxides and oxynitrides, this method's mean error, and its root-mean-square error in a change, were: density 1% low and 5% (45 cases); Young's modulus 18% low and 21% (29 cases); index 1% high and 3% (34 cases); dielectric constant κ 3% low and 37% (76 cases); Tauc gap 13% low and 23% (31 cases, and 1 with no value). Over amorphous materials of all sorts, they were 1% high and 2% for 50 bond lengths, and 1% high and 13% for 53 coordination numbers. No formation energy or thermal conductivity was compared.", "properties": {"density": {"bar": "met", "least_change_taken_as_resolved": "12%"}, "Young's modulus": {"bar": "missed, with an error in a change of 21% (23% among films), against a bar of 11% and 64% for predicting no change", "least_change_taken_as_resolved": "26%"}, "refractive index": {"bar": "missed, with an error in a change of 4.1% among films, against a bar of 3.5% and 19% for predicting no change", "least_change_taken_as_resolved": "7%"}, "dielectric constant κ": {"bar": "missed, with an error in a change of 37% (45% among films), against a bar of 15% and 90% for predicting no change", "least_change_taken_as_resolved": "57%"}, "Tauc gap": {"bar": "missed, with an error in a change of 23%, against a bar of 9% and 39% for predicting no change", "least_change_taken_as_resolved": "26%"}, "mean bond length": {"bar": "missed, with an error in a change of 2.7% among films, against a bar of 2% and 22% for predicting no change", "least_change_taken_as_resolved": "4%"}, "mean coordination number": {"bar": "missed, with an error in a change of 13% (15% among films), against a bar of 10% and 69% for predicting no change", "least_change_taken_as_resolved": "17%"}}}, "density_g_per_cm3": {"mean": 5.067, "standard_error": 0.06, "cells": 6}, "youngs_modulus_gpa": {"mean": 163.614, "standard_error": 6.129, "cells": 6}, "refractive_index": {"mean": 1.865, "standard_error": 0.01, "cells": 4}, "static_dielectric_constant": {"mean": 11.109, "standard_error": 0.117, "cells": 4}, "tauc_gap_ev": {"mean": 4.681, "standard_error": 0.039, "cells": 4}, "mean_coordination": {"mean": 4.826, "standard_error": 0.059, "cells": 6}, "mean_bond_length_angstrom": {"mean": 1.898, "standard_error": 0.004, "cells": 6}, "formation_energy_ev_per_atom": {"mean": -2.892, "standard_error": 0.008, "cells": 6}, "reuss_lower_bound_on_youngs_modulus_gpa": 155.393, "neighbours": {"Al": {"N": {"number": 0.941, "median_distance_angstrom": 1.875}, "O": {"number": 3.566, "median_distance_angstrom": 1.818}}, "Hf": {"N": {"number": 1.254, "median_distance_angstrom": 2.172}, "O": {"number": 4.814, "median_distance_angstrom": 2.106}}, "N": {"Al": {"number": 1.829, "median_distance_angstrom": 1.875}, "Hf": {"number": 1.057, "median_distance_angstrom": 2.172}, "Si": {"number": 0.786, "median_distance_angstrom": 1.709}}, "O": {"Al": {"number": 1.633, "median_distance_angstrom": 1.818}, "Hf": {"number": 0.956, "median_distance_angstrom": 2.106}, "Si": {"number": 0.364, "median_distance_angstrom": 1.646}}, "Si": {"N": {"number": 1.375, "median_distance_angstrom": 1.709}, "O": {"number": 2.7, "median_distance_angstrom": 1.646}}}, "spectrum": {"note": "Near and below the gap it includes the defect states that so fast a quench leaves.", "photon_energy_ev": [3.7, 4.2, 4.7, 5.2, 5.7, 6.2, 6.7, 7.2, 7.7], "epsilon_2": [0.0, 0.0, 0.074, 0.125, 0.489, 0.911, 1.362, 2.076, 2.47]}, "notes_on_the_results": {"remarks": ["HSE06's highest filled and lowest empty levels at Γ, which may be a defect's, lie 4.62, 4.31, 4.48, 4.54 eV apart in the cells. It puts the six levels on each side of the gap 0.99 eV further apart, on average, than r²SCAN does.", "Tauc's line is fitted to the cells' mean r²SCAN spectrum of independent electrons, raised by that much, where α is 30,000 to 200,000 cm⁻¹. α first reaches 10,000 cm⁻¹ at 4.95 eV and 100,000 cm⁻¹ at 6.00 eV.", "The cells' own indices are 1.877, 1.888, 1.845, 1.850, and those cells' mean density is 4.984 g/cm³."]}, "run_times": ["melt and quench on the learned potential PET-MAD-S 1.6 (with VASP's single points, to correct its pressure), 6 runs (97 to 105 atoms): 5,877 to 6,960 s each on 4 vCPUs (AMD EPYC).", "r²SCAN+rVV10 relaxation in VASP, 6 runs (97 to 105 atoms): 225 to 356 s each on 16 vCPUs (AMD EPYC, Intel Xeon).", "r²SCAN response to a field in VASP, 4 runs (100 to 105 atoms): 998 to 1,543 s each on 16 vCPUs (AMD EPYC).", "r²SCAN+rVV10 force constants in VASP, 4 runs (100 to 105 atoms): 427 to 816 s each on 16 vCPUs (AMD EPYC, Intel Xeon).", "r²SCAN+rVV10 elastic constants in VASP, 6 runs (97 to 105 atoms): 566 to 917 s each on 16 vCPUs (AMD EPYC, Intel Xeon).", "HSE06 levels in VASP, 4 runs (100 to 105 atoms): 124 to 165 s each on 16 vCPUs (AMD EPYC, Intel Xeon).", "r²SCAN optical spectrum in VASP, 4 runs (100 to 105 atoms): 384 to 647 s each on 16 vCPUs (AMD EPYC, Intel Xeon)."]}